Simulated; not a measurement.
{"formula": "Rb3KNa2Bi2", "space_group": "P3m1", "property": "refractive index and optical absorption", "method": {"name": "r²SCAN+rVV10 by independent particles, moved to HSE06's gap, without excitons, local fields, phonons or spin–orbit coupling", "program": "dft", "known_error": "In our test on PbTe, whose gap spin–orbit coupling nearly closes, this method falsely made it a solar cell of 28% efficiency."}, "notes": ["If p, d or f levels of Bi form a band edge, spin–orbit coupling mixes them, which can brighten a weak or forbidden transition, though not one that parity forbids, and can shrink the spread between polarisations.", "The remaining notes are on the crystal's structure and ground state.", "Without spin–orbit coupling, the gap in r²SCAN+rVV10 of a compound of Pb, Bi or Po can be far wider than the real one, as it is in PbTe and Bi₂Te₃.", "With spin–orbit coupling a gap in r²SCAN+rVV10 is usually too narrow, so it needn't be nearer the real one than the gap without."], "caution": "Some of these results are doubtful; see the notes after them.", "structure": {"cell": {"a": 5.76, "c": 11.579}, "sites": [["Rb", "1a", 0, 0, 0], ["Rb", "1a", 0, 0, 0.3299], ["Rb", "1b", "1/3", "2/3", 0.503], ["K", "1b", "1/3", "2/3", 0.8302], ["Na", "1c", "2/3", "1/3", 0.1619], ["Na", "1c", "2/3", "1/3", 0.6754], ["Bi", "1a", 0, 0, 0.6708], ["Bi", "1b", "1/3", "2/3", 0.1628]], "relaxed_in": "r²SCAN+rVV10", "starting_structure": "a calculated one from the Open Quantum Materials Database"}, "values": {"refractive_index_at_long_wavelengths": 2.83, "electronic_permittivity": 8.03, "refractive_index_at_589_nm": 3.22, "refractive_index_at_589_nm_by_polarisation": {"across c": 3.24, "along c": 3.21}, "birefringence_at_long_wavelengths": 0.191, "birefringence_at_589_nm": 0.028, "abbe_number": null, "onset_of_direct_absorption_at_1_per_μm_eV": 0.61, "onset_above_band_gap_eV": 0.23, "onset_of_direct_absorption_at_10_per_μm_eV": 1.78, "direct_absorption_at_589_nm_per_μm": 36, "efficiency_of_an_ideal_solar_cell_0.5_μm_thick_by_direct_absorption_percent": 7.8}, "ground_state": {"method": "r²SCAN+rVV10", "program": "dft", "energy_above_hull_meV_per_atom": 3, "magnetic_order": "none"}, "notes_on_the_results": {"notes": ["Spin–orbit coupling takes much of HSE06's gap, so this spectrum, which lacks it, may be far from the real one.", "Every transition is moved up by 0.07 eV, which makes the least direct gap 0.38 eV, as in HSE06. That is also its band gap.", "The transition across r²SCAN+rVV10's least direct gap, at Γ, is forbidden or nearly so: its Kane energy 2|p|²/m is under 0.01 eV. The first transition at that point whose mean Kane energy is 1 eV or more lies 0.18 eV higher.", "Some polarisation reaches 1 per μm at 0.59 eV, and at 0.84 eV all of them do, a spread of 0.26 eV. By axis, it is first reached at 0.59 eV across c and 0.84 eV along c.", "Up to 7 eV, the mean ε₂, smoothed by 0.1 eV, has peaks of 10 at 2.2 eV, 10 at 3.3 eV and 7.1 at 4.0 eV.", "Light of 589 nm lies above the direct gap, so the index there is the real part of a complex one, which we haven't tested and which can change fast with the wavelength. The mean index doesn't rise from 656 nm to 486, where it is 3.47 and 1.77, so it has no Abbe number.", "Sunlight (AM1.5G) offers 67.2 mA/cm² above the band gap of 0.38 eV, of which a film 500 nm thick on a mirror, with no reflection at its front, absorbs 61.6. With only the radiative loss of a perfect absorber with that gap, a film's efficiency would be 7.8%.", "Spin–orbit coupling, which is left out, leaves little or no band gap, and may move the onsets too. A solar cell's efficiency could be far from this one.", "The onsets share the error of HSE06's gap. In our tests on 27 semiconductors to which it gave under 1 eV, HSE06 missed the measured gap by 0.2 eV on average."]}, "run_times": {"this_property": ["HSE06 single point with band energies (8 atoms, 75 k-points, bands at 5 k-points): 50 s on 16 vCPUs (Intel Xeon).", "r²SCAN+rVV10 single point with independent-particle optics (8 atoms, 108 k-points, 98 bands, k·p interpolation between the k-points): 85 s on 4 vCPUs (Intel Xeon).", "r²SCAN+rVV10 single point with independent-particle optics (8 atoms, 108 k-points, 1 k-point for the optics, 12 empty bands): 43 s on 4 vCPUs (Intel Xeon).", "Together these used 22 vCPU-minutes."]}}